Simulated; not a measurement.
{"formula": "Y6CS5", "space_group": "C2/m", "property": "relaxed structure and formation energy", "method": {"name": "r²SCAN", "program": "dft", "known_error": "On compounds other than oxides and halides in our tests, it missed measured formation enthalpies by 0.06 eV per atom and volumes by 1.6% on average. Its competing phases and elements may have used any of our builds. Put on one zero, their energies agreed within 0.13 meV per atom in nine of ten, but about one magnetic run in fifty ended in another state."}, "notes": ["A learned potential took the relaxation's first steps, and DFT finished it. No distortion of lower symmetry was looked for, except any that an order of spins or orbitals brings, so the crystal may be unstable against one.", "The hull is built from a list of measured and predicted phases of these elements, in the same method. Most of those were relaxed by a learned potential and then loosely by DFT, which in a few left the potential's cell as it was.", "In our tests the cohesive energies of 22 transition metals missed by 0.4 eV per atom on average, and a compound carries its elements' errors in proportion.", "The states at the Fermi level are averaged over about 0.1 eV.", "A label such as Y1 counts that element's sites, in the structure's order.", "The formation energy is relative to hcp Y (ferromagnetic in r²SCAN, unlike the real metal; the moments lower that metal by about 40 meV per Y atom), graphite and orthorhombic S₈.", "Our list of phases has no other structure of this formula, so none was compared."], "values": {"formation_energy_eV_per_atom": -2.061, "energy_above_hull_meV_per_atom": 0, "cohesive_energy_eV_per_atom": 5.99, "band_gap_eV": 0.0, "states_at_fermi_level_per_eV_per_atom": 0.34, "unenhanced_sommerfeld_coefficient_mJ_per_K2_per_mol_of_atoms": 0.81, "density_g_per_cm3": 4.76, "volume_Å3_per_atom": 20.51, "magnetic_order": "none", "dimensions_of_bonding": 3, "is_polar": false, "nearest_neighbours_Å": {"Y–C": 2.52, "Y–S": 2.74}, "neighbours": {"Y1": "1 C at 2.52 Å, 5 S (2 at 2.75, 2 at 2.78 and 1 at 2.95 Å) and 4 Y (2 at 3.56 and 2 at 3.57 Å) [YCS₅ octahedron, angles 85 to 95°]", "Y2": "1 C at 2.52 Å, 5 S (1 at 2.74, 3 at 2.75 and 1 at 2.91 Å) and 4 Y (3 at 3.56 and 1 at 3.57 Å) [YCS₅ octahedron, angles 84 to 95°]", "C": "6 Y at 2.52 Å", "S1": "6 Y (4 at 2.75 and 2 at 2.95 Å)", "S2": "6 Y (2 at 2.74 and 4 at 2.75 Å)", "S3": "6 Y (2 at 2.75, 2 at 2.78 and 2 at 2.91 Å)"}, "lowest_mixture_of_other_formulas": [{"formula": "Y4CS3", "space_group": "Cmmm", "share_of_atoms": 0.667, "formation_energy_eV_per_atom": -1.94, "structure_is_from": "Alexandria"}, {"formula": "YS", "space_group": "Fm-3m", "share_of_atoms": 0.333, "formation_energy_eV_per_atom": -2.264, "structure_is_from": "the Materials Project"}], "energy_above_that_mixture_meV_per_atom": -13}, "structure": {"cell": {"a": 6.702, "b": 11.601, "c": 6.713, "beta": 109.45}, "sites": [["Y", "4i", 0.2293, 0, 0.7688], ["Y", "8j", 0.23, 0.1536, 0.2297], ["C", "2a", 0, 0, 0], ["S", "2d", 0, 0.5, 0.5], ["S", "4g", 0, 0.3337, 0], ["S", "4h", 0, 0.1718, 0.5]], "relaxed_in": "r²SCAN", "before_relaxation": {"source": "a calculated one from the Alexandria database", "space_group": "C2/m", "cell": {"a": 6.715, "b": 11.631, "c": 6.735, "beta": 109.34}, "sites": [["Y", "4i", 0.2293, 0, 0.7687], ["Y", "8j", 0.2295, 0.1531, 0.2292], ["C", "2a", 0, 0, 0], ["S", "2d", 0, 0.5, 0.5], ["S", "4g", 0, 0.3338, 0], ["S", "4h", 0, 0.1719, 0.5]]}}, "notes_on_the_results": {"notes": ["Through its 1 C and 5 S, each Y shares edges with 12 Y, and corners with 6 Y (Y–C/S–Y 171 to 180°).", "The relaxed crystal is itself among the listed phases, one from Alexandria.", "No lower state came from starting with parallel spins."]}, "run_times": {"relaxation_and_ground_state": ["The learned potential PET-MAD, first guess at the structure, which DFT may not use (12 atoms): 12 s on 4 vCPUs (AMD EPYC).", "r²SCAN single point, 2 runs (12 atoms): 11 s (135 k-points, light settings) and 13 s (36 k-points, spin-polarised) on 4 vCPUs (AMD EPYC).", "r²SCAN single point, 3 runs (12 atoms): from 9 s (135 k-points, spin-polarised, light settings) to 13 s (448 k-points) on 16 vCPUs (AMD EPYC), summing to 32 s.", "r²SCAN relaxation (12 atoms, 180 k-points, 4 steps): 11 s on 16 vCPUs (AMD EPYC).", "r²SCAN single point with band energies (12 atoms, 192 k-points, bands at 269 k-points): 15 s on 16 vCPUs (AMD EPYC).", "Together these used 18 vCPU-minutes."]}}